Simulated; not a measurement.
{"material": "amorphous SiO₂/largely crystalline HfO₂ with an oxide layer of Th, at 10.9×10¹⁴ cations/cm²", "family": "thinner and thicker dipole layers between amorphous silica and largely crystalline hafnia", "design": {"dopant": "Th", "codopant": null, "share": 50, "cations": 12}, "added_cations_1e14_per_cm2": {"Th": 10.88}, "method": "Learned potentials made this structure. NEP89 quenched the two films, and PET-MAD relaxed them, and then, with every mass set to 25 u, melted the middle of the stack at 5000 K, held it at 3200 K for 4.5 ps, cooled it to 1400 K in 9 ps and then to 100 K, and relaxed it. r²SCAN at 500 eV (PAW, Γ point, dipole correction) then relaxed it for up to 12 steps, towards 0.12 eV/Å. Atoms tagged 0 stayed where the potentials put them, and those tagged 2 moved as one body. The undoped stacks' and crystalline oxides' values were calculated beforehand in the DFT code, with the same PAW files. A threshold shift is the vacuum step of a blank, which is the same stack with a layer of HfO₂, less this stack's. The blank's layer has as many cations as this one. What HSE06 adds to the blank is taken from a blank with eight. No cell was tested for whether bonds still join the silica to the hafnia.", "check_against_measurements": "At this dose the method failed its check. With La, Al and Y, mean shifts from the blank were 0.37 V off, where predicting no shift gives 0.29, though the three came out in the measured order. From the stack with no layer, which wasn't the check's zero, they were 0.20 V off. The measured values were interpolated or scaled from other doses, and the other elements and quantities are unchecked at this one. No measured shift was compared for Th.", "limits": "There is no silicon channel, gate metal or fixed charge, and the layer was put at the interface by hand. The potentials have no explicit long-range electrostatics. PET-MAD's energies favour large dipoles more than r²SCAN's do, so it probably exaggerates differences between layers. The slab's free faces can set its gap. The melt's height is fixed by an assumed volume for each oxide, which the added thickness mostly repeats.", "note": "This is one small glass. Its step scatters from glass to glass by 0.6 to 1.2 V, depending on the layer, so only the mean of many is a prediction. A state's shares are as the DFT code divides it among the atoms, and another division would give other shares.", "zero_of_the_shifts": "The blank only adds HfO₂ to HfO₂, which should shift nothing, yet its vacuum step lies 0.41 ± 0.05 V from that of the stack with no layer, for an unknown cause. So the zero of these shifts is unsure by about that much, and those from the blank were mostly more negative than the measured ones.", "threshold_shift_of_all_cells_V": {"mean": -0.515, "standard_error": 0.069, "cells": 127, "mean_from_the_stack_with_no_layer": -0.105}, "r2SCAN": {"vacuum_step_hafnia_less_silica_eV": -1.651, "slab_gap_eV": 4.466, "highest_filled_state_shares": {"Si": 0.01, "O": 0.92, "Hf": 0.01, "Th": 0.06}, "lowest_empty_state_shares": {"Si": 0.0, "O": 0.39, "Hf": 0.61, "Th": 0.0}, "threshold_shift_V": -0.111, "largest_force_left_eV_per_angstrom": 0.084, "dopants": {"Th": {"effective_coordination_number": 5.89, "oxygen_bond_angstrom": 2.352, "share_of_its_oxygens_on_Si": 0.32, "share_of_its_oxygens_on_Hf": 0.57}}, "Si_O_Si_bridges": 41, "oxygens_on_one_Si": 14, "O_O_bonds": 0}, "structure_from_the_learned_potentials": {"cell_angstrom": [10.5, 10.5, 31.0], "elements": "Si O O Si O O O O O O O O O O Si O O O O Si O Si O Si O O O Si O O Si O Si Si O O O O O Si O O Si Si Si Si Si O O O O O O Si Si O O O Si Si Si Si O O O O O O Si Si O O O O Hf O O Hf Hf O O Hf O O O O O Hf Hf O O Hf Hf O O Hf O O O O O Hf O O O Hf Hf Hf O O Hf O O O Hf O O O O O O O O Hf O Hf Hf Hf Hf O O O O O O O O Hf Hf Hf Hf O O O O O O O O Th O O Th Th O O O O Th O O O O Th Th Th O Th Th O O Th O Th Th O O O O O", "tags": "100111110011010010000000101011011001100100010100000110010011110011111001221221222221111112221121211121212221121212221122112211212111221212221111111111111111111111111111111111111111", "positions_angstrom": [[5.921, 5.964, 9.644], [6.033, 1.217, 6.172], [3.886, 8.082, 8.488], [6.7, 8.85, 10.539], [3.174, 0.678, 12.211], [0.182, 5.351, 9.399], [10.19, 0.24, 9.749], [7.068, 4.972, 10.176], [4.447, 2.524, 7.898], [1.002, 2.716, 5.135], [5.429, 4.079, 13.528], [7.258, 2.896, 11.667], [8.086, 0.843, 7.858], [1.501, 7.613, 9.644], [3.244, 1.565, 8.428], [6.092, 9.52, 7.704], [0.546, 4.223, 13.76], [9.304, 9.105, 7.907], [6.905, 5.936, 5.9], [1.547, 9.244, 5.739], [5.449, 5.414, 8.151], [9.769, 4.477, 8.368], [0.288, 3.91, 7.267], [2.596, 6.413, 5.862], [6.902, 1.765, 13.926], [10.462, 9.365, 5.46], [7.879, 9.779, 10.015], [6.982, 0.121, 6.874], [10.277, 2.27, 15.708], [6.666, 7.442, 9.719], [2.14, 1.703, 5.75], [9.291, 4.396, 11.644], [2.443, 9.837, 12.871], [4.805, 9.402, 8.675], [7.857, 9.764, 5.806], [8.91, 3.399, 9.275], [1.168, 9.594, 11.83], [8.753, 5.523, 7.677], [1.642, 5.239, 5.264], [2.393, 1.886, 11.477], [5.622, 3.816, 5.999], [9.032, 7.354, 5.843], [8.516, 5.862, 6.113], [6.771, 3.253, 13.239], [4.952, 2.414, 6.348], [0.054, 0.168, 11.336], [9.152, 8.893, 6.271], [4.192, 6.049, 5.842], [2.104, 0.169, 5.198], [2.278, 7.878, 5.157], [9.487, 4.816, 5.252], [2.79, 1.944, 9.919], [9.926, 7.11, 11.345], [5.515, 5.344, 6.515], [2.284, 7.912, 8.239], [5.267, 9.545, 10.209], [2.138, 6.531, 7.417], [2.01, 1.713, 7.386], [8.883, 10.306, 8.885], [0.62, 6.483, 10.466], [1.831, 4.59, 12.802], [8.142, 3.887, 10.656], [3.814, 0.082, 8.266], [1.738, 9.137, 7.342], [0.773, 1.641, 11.672], [9.3, 0.241, 12.326], [8.784, 8.326, 14.074], [6.96, 6.715, 13.376], [7.242, 8.328, 13.61], [0.465, 4.179, 5.677], [3.65, 2.209, 5.4], [6.753, 8.857, 12.152], [7.375, 10.129, 25.799], [2.127, 3.118, 25.816], [7.537, 8.224, 21.742], [2.127, 10.123, 25.804], [4.571, 6.615, 25.865], [2.437, 8.421, 21.69], [6.0, 3.118, 24.324], [9.815, 3.122, 25.862], [7.375, 3.125, 25.792], [0.754, 10.123, 24.332], [9.816, 6.625, 25.856], [1.041, 3.105, 22.245], [9.049, 10.271, 17.937], [6.094, 4.897, 20.069], [1.169, 8.128, 20.102], [5.471, 7.913, 16.522], [7.481, 4.896, 21.674], [2.127, 6.625, 25.814], [4.571, 3.113, 25.86], [0.757, 3.124, 24.341], [2.288, 4.908, 21.651], [8.746, 6.516, 22.008], [10.14, 4.873, 24.047], [6.42, 0.586, 15.637], [2.163, 8.371, 23.852], [8.704, 3.293, 21.675], [3.625, 10.224, 21.45], [6.248, 3.199, 22.237], [7.412, 8.372, 23.847], [10.121, 6.625, 20.448], [10.138, 8.374, 24.041], [10.403, 6.809, 18.165], [2.166, 4.875, 23.859], [8.67, 8.373, 25.429], [3.419, 1.366, 25.437], [7.385, 1.549, 21.721], [0.983, 6.613, 22.133], [7.413, 4.881, 23.843], [8.919, 1.675, 17.135], [4.57, 10.115, 25.863], [9.084, 8.495, 20.483], [9.816, 10.123, 25.855], [8.666, 1.373, 25.426], [7.41, 1.374, 23.841], [6.154, 1.548, 20.078], [3.395, 5.211, 19.843], [10.139, 1.376, 24.042], [4.883, 1.366, 24.041], [3.787, 1.095, 18.523], [10.011, 2.356, 18.66], [4.889, 4.869, 24.05], [3.419, 8.365, 25.438], [8.599, 5.315, 19.828], [4.886, 6.617, 20.371], [8.667, 4.873, 25.429], [2.437, 1.3, 21.827], [6.001, 10.119, 24.33], [6.659, 10.121, 22.078], [4.553, 1.365, 15.497], [1.103, 10.06, 22.155], [2.163, 1.378, 23.853], [4.887, 8.367, 24.047], [6.182, 6.599, 22.14], [7.376, 6.624, 25.808], [9.132, 0.986, 20.907], [0.757, 6.624, 24.338], [6.006, 6.619, 24.335], [3.422, 4.866, 25.443], [10.317, 2.94, 20.539], [3.517, 6.649, 21.923], [4.88, 6.429, 15.257], [6.018, 9.803, 17.274], [8.805, 4.084, 17.011], [6.984, 1.881, 17.017], [6.325, 8.16, 20.15], [2.406, 5.543, 16.758], [1.021, 9.326, 17.375], [7.332, 5.337, 17.963], [2.939, 5.249, 13.792], [8.558, 0.347, 15.423], [5.193, 10.051, 19.449], [0.446, 4.511, 16.341], [0.733, 4.788, 20.285], [1.925, 10.325, 14.35], [8.103, 3.953, 13.937], [3.445, 3.048, 21.392], [10.453, 10.16, 19.694], [2.606, 3.316, 12.171], [6.269, 9.021, 14.728], [3.626, 8.807, 16.789], [3.644, 8.221, 19.852], [4.572, 3.157, 19.416], [2.251, 7.429, 18.037], [2.699, 0.549, 16.34], [5.337, 4.084, 17.476], [4.582, 6.614, 12.927], [4.107, 4.127, 15.608], [2.366, 2.88, 16.247], [5.176, 6.816, 18.179], [9.281, 6.004, 13.207], [1.318, 1.477, 20.216], [9.379, 1.92, 13.718], [9.463, 8.456, 16.403], [4.775, 6.042, 10.793], [3.384, 8.528, 12.939], [7.536, 7.332, 16.829], [1.528, 5.723, 11.67], [10.191, 6.417, 15.344]]}, "structure_after_r2SCAN": {"cell_angstrom": [10.5, 10.5, 31.0], "elements": "Si O O Si O O O O O O O O O O Si O O O O Si O Si O Si O O O Si O O Si O Si Si O O O O O Si O O Si Si Si Si Si O O O O O O Si Si O O O Si Si Si Si O O O O O O Si Si O O O O Hf O O Hf Hf O O Hf O O O O O Hf Hf O O Hf Hf O O Hf O O O O O Hf O O O Hf Hf Hf O O Hf O O O Hf O O O O O O O O Hf O Hf Hf Hf Hf O O O O O O O O Hf Hf Hf Hf O O O O O O O O Th O O Th Th O O O O Th O O O O Th Th Th O Th Th O O Th O Th Th O O O O O", "tags": "100111110011010010000000101011011001100100010100000110010011110011111001221221222221111112221121211121212221121212221122112211212111221212221111111111111111111111111111111111111111", "positions_angstrom": [[5.988, 5.987, 9.604], [6.033, 1.217, 6.172], [3.886, 8.082, 8.488], [6.722, 8.892, 10.465], [3.2, 0.708, 12.198], [0.191, 5.331, 9.384], [10.244, 0.269, 9.681], [7.236, 5.11, 10.153], [4.447, 2.524, 7.898], [1.002, 2.716, 5.135], [5.358, 4.119, 13.322], [7.171, 2.924, 11.496], [8.086, 0.843, 7.858], [1.49, 7.63, 9.632], [3.244, 1.565, 8.428], [6.092, 9.52, 7.704], [0.559, 4.221, 13.653], [9.304, 9.105, 7.907], [6.905, 5.936, 5.9], [1.547, 9.244, 5.739], [5.449, 5.414, 8.151], [9.769, 4.477, 8.368], [0.288, 3.91, 7.267], [2.596, 6.413, 5.862], [6.834, 1.811, 13.741], [10.462, 9.365, 5.46], [7.912, 9.819, 9.987], [6.982, 0.121, 6.874], [10.39, 2.28, 15.446], [6.659, 7.496, 9.631], [2.14, 1.703, 5.75], [9.356, 4.201, 11.612], [2.475, 9.842, 12.808], [4.805, 9.402, 8.675], [7.857, 9.764, 5.806], [8.896, 3.366, 9.202], [1.213, 9.601, 11.749], [8.753, 5.523, 7.677], [1.642, 5.239, 5.264], [2.42, 1.91, 11.461], [5.622, 3.816, 5.999], [9.032, 7.354, 5.843], [8.516, 5.862, 6.113], [6.693, 3.28, 13.059], [4.952, 2.414, 6.348], [0.095, 0.171, 11.268], [9.152, 8.893, 6.271], [4.192, 6.049, 5.842], [2.104, 0.169, 5.198], [2.278, 7.878, 5.157], [9.487, 4.816, 5.252], [2.799, 1.969, 9.907], [9.873, 7.078, 11.253], [5.515, 5.344, 6.515], [2.284, 7.912, 8.239], [5.28, 9.584, 10.196], [2.138, 6.531, 7.417], [2.01, 1.713, 7.386], [8.915, 10.331, 8.86], [0.613, 6.491, 10.418], [1.848, 4.627, 12.736], [8.166, 3.874, 10.582], [3.814, 0.082, 8.266], [1.738, 9.137, 7.342], [0.801, 1.647, 11.636], [9.316, 0.245, 12.217], [8.866, 8.355, 13.934], [7.005, 6.76, 13.282], [7.323, 8.364, 13.488], [0.465, 4.179, 5.677], [3.65, 2.209, 5.4], [6.8, 8.886, 12.061], [7.629, 10.16, 25.485], [2.381, 3.149, 25.502], [7.776, 8.251, 21.436], [2.381, 10.153, 25.49], [4.824, 6.646, 25.551], [2.674, 8.454, 21.404], [6.253, 3.149, 24.011], [10.068, 3.152, 25.548], [7.628, 3.156, 25.478], [1.008, 10.154, 24.018], [10.07, 6.656, 25.542], [1.25, 3.135, 21.924], [9.217, 10.286, 17.662], [6.312, 4.925, 19.78], [1.404, 8.147, 19.834], [5.615, 7.966, 16.3], [7.719, 4.927, 21.363], [2.381, 6.656, 25.501], [4.824, 3.144, 25.546], [1.01, 3.155, 24.027], [2.506, 4.938, 21.343], [8.979, 6.547, 21.719], [10.394, 4.903, 23.733], [6.473, 0.655, 15.469], [2.417, 8.401, 23.539], [8.938, 3.336, 21.35], [3.864, 10.262, 21.204], [6.49, 3.238, 21.93], [7.665, 8.403, 23.534], [10.329, 6.659, 20.158], [10.392, 8.405, 23.727], [10.56, 6.952, 17.907], [2.42, 4.906, 23.546], [8.923, 8.404, 25.116], [3.673, 1.396, 25.124], [7.638, 1.596, 21.412], [1.203, 6.623, 21.837], [7.667, 4.911, 23.53], [9.022, 1.706, 16.874], [4.824, 10.146, 25.549], [9.326, 8.541, 20.211], [10.07, 10.154, 25.542], [8.92, 1.404, 25.113], [7.664, 1.404, 23.527], [6.413, 1.587, 19.794], [3.617, 5.238, 19.577], [10.392, 1.407, 23.729], [5.137, 1.397, 23.727], [4.004, 1.119, 18.373], [10.294, 2.382, 18.303], [5.142, 4.9, 23.736], [3.673, 8.396, 25.124], [8.813, 5.35, 19.525], [5.106, 6.636, 20.113], [8.92, 4.903, 25.116], [2.657, 1.331, 21.515], [6.254, 10.15, 24.016], [6.892, 10.147, 21.746], [4.611, 1.453, 15.378], [1.339, 10.097, 21.857], [2.417, 1.408, 23.539], [5.141, 8.397, 23.733], [6.415, 6.624, 21.854], [7.63, 6.655, 25.495], [9.374, 1.061, 20.57], [1.011, 6.654, 24.024], [6.259, 6.65, 24.021], [3.676, 4.897, 25.129], [10.544, 2.965, 20.203], [3.741, 6.672, 21.665], [4.985, 6.418, 15.112], [6.132, 9.828, 17.091], [8.898, 4.036, 16.784], [7.076, 1.898, 16.867], [6.583, 8.139, 19.846], [2.515, 5.546, 16.622], [1.254, 9.448, 17.269], [7.466, 5.401, 17.685], [2.924, 5.318, 13.73], [8.576, 0.484, 15.178], [5.427, 10.071, 19.266], [0.573, 4.437, 16.194], [0.961, 4.825, 19.945], [1.943, 10.251, 14.293], [7.981, 4.035, 13.779], [3.668, 3.078, 21.129], [10.678, 10.186, 19.385], [2.634, 3.345, 12.14], [6.343, 9.083, 14.574], [3.754, 8.821, 16.544], [3.887, 8.263, 19.624], [4.811, 3.166, 19.166], [2.488, 7.428, 17.803], [2.779, 0.586, 16.241], [5.531, 4.142, 17.233], [4.619, 6.656, 12.817], [4.198, 4.155, 15.436], [2.444, 2.922, 16.144], [5.316, 6.852, 17.937], [9.264, 5.974, 13.111], [1.541, 1.502, 19.903], [9.369, 2.037, 13.474], [9.645, 8.452, 16.187], [4.832, 5.998, 10.725], [3.435, 8.555, 12.817], [7.678, 7.39, 16.57], [1.526, 5.748, 11.606], [10.262, 6.395, 15.176]]}, "run_times": ["melt and quench of 2 cells with the learned potential PET-MAD, 64 runs (180 atoms): 2,198 to 5,347 s each on 4 vCPUs (AMD EPYC, Intel Xeon).", "r²SCAN relaxation, 127 runs (180 atoms): 214 to 1,680 s each on 16 vCPUs (AMD EPYC, Intel Xeon).", "HSE06 single point, 4 runs (180 atoms): 546 to 1,137 s each on 16 vCPUs (AMD EPYC, Intel Xeon)."]}